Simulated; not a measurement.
{"formula": "NaLiNpO4", "space_group": "Imma", "property": "refractive index and optical absorption", "method": {"name": "r²SCAN by independent particles, moved to HSE06's gap, without excitons, local fields, phonons or spin–orbit coupling", "program": "dft", "known_error": "We have no test on magnets, and in our tests on 54 other crystals with direct gaps over 1.2 eV, it missed the refractive index measured below the gap by 3% on average."}, "notes": ["Spin–orbit coupling, which is left out, splits a partly filled f shell, and may change the gap and this spectrum markedly.", "The onsets share the error of HSE06's gap. We have no test on such magnets, and in our tests on four magnetic dioxides of actinides HSE06 missed the measured gap by 0.3 eV on average.", "The remaining notes are on the crystal's structure and ground state.", "A partly filled 5f shell has several states in r²SCAN, and a calculation can end in one that is up to 0.1 eV per atom above the lowest, with another gap and another ranking of the magnetic orders.", "The ground state's moments on neptunium are the spins alone, without the orbital moments that spin–orbit coupling brings. The real moments on neptunium, and their order, may be quite different, or they may vanish.", "r²SCAN puts the filled 5f levels of neptunium too high and the empty ones too low, so the real gap may be much wider than r²SCAN's, as it was by 1.5 to 2 eV in our tests of three dioxides.", "With spin–orbit coupling a gap in r²SCAN is usually too narrow, so it needn't be nearer the real one than the gap without.", "r²SCAN can choose the wrong magnetic order, or give one to a crystal that really has none."], "caution": "Some of these results are doubtful; see the notes after them.", "values": {"refractive_index_at_long_wavelengths": 1.9, "electronic_permittivity": 3.6, "refractive_index_at_589_nm": 1.94, "refractive_index_at_589_nm_by_polarisation": {"along a": 1.75, "along b": 2.07, "along c": 1.99}, "birefringence_at_long_wavelengths": 0.286, "birefringence_at_589_nm": 0.321, "abbe_number": 29, "onset_of_direct_absorption_at_1_per_μm_eV": 4.36, "onset_above_band_gap_eV": 0.77, "onset_of_direct_absorption_at_10_per_μm_eV": 4.88, "direct_absorption_at_589_nm_per_μm": 0, "efficiency_of_an_ideal_solar_cell_0.5_μm_thick_by_direct_absorption_percent": 0.2}, "structure": {"cell": {"a": 6.745, "b": 6.984, "c": 7.936}, "sites": [["Na", "4e", 0, 0.25, 0.6111], ["Li", "4c", 0.25, 0.25, 0.25], ["Np", "4a", 0, 0, 0], ["O", "8h", 0, 0.0291, 0.2358], ["O", "8i", 0.1939, 0.25, 0.9975]], "relaxed_in": "r²SCAN", "starting_structure": "a calculated one from the Alexandria database"}, "ground_state": {"method": "r²SCAN", "program": "dft", "energy_above_hull_meV_per_atom": 43, "magnetic_order": "antiferromagnetic"}, "notes_on_the_results": {"notes": ["Every transition is moved up by 2.03 eV, which makes the least direct gap 3.59 eV, as in HSE06. That is also its band gap.", "The transition across r²SCAN's least direct gap is forbidden or nearly so: its Kane energy 2|p|²/m is under 0.01 eV. The first transition at that point whose mean Kane energy is 1 eV or more lies 2.28 eV higher.", "Direct absorption that is under 1 per μm, but can still matter in a thick piece, begins at the least direct gap of 3.59 eV.", "Some polarisation reaches 1 per μm at 3.65 eV, but from 3.72 to 4.34 eV none does, and only at 4.58 eV do they all. By axis, it is first reached at 4.39 eV along a, 3.65 eV along b and 4.58 eV along c. In between, the strongest absorption falls back to 0.30 per μm, at 4.24 eV.", "Up to 11 eV, the mean ε₂, smoothed by 0.1 eV, has peaks of 4.0 at 6.2 eV, 3.3 at 7.9 eV and 4.7 at 9.8 eV.", "The shift exceeds the gap that it corrects, so the strength of the absorption near the edge is uncertain. Where that absorption is strong, the index is uncertain too, even at long wavelengths. In a magnet one shift for all transitions is crude, and those within an ion's own shell, which colour many such crystals, are missing. With Np, spin–orbit coupling could lower the edge by anything from almost nothing to about 1.2 eV, and no value from this spectrum is corrected for that. If p, d or f levels of Np form a band edge, spin–orbit coupling mixes them, which can brighten a weak or forbidden transition, though not one that parity forbids, and can shrink the spread between polarisations. r²SCAN misplaces the f levels of Np, so the transitions from or to them are unreliable.", "A weaker band lies below the main absorption, and the onset at 1 per μm may be either's."]}, "run_times": {"this_property": ["HSE06 single point with band energies, 2 runs (28 atoms, 3×3×3 k-mesh, bands at 7 k-points, spin-polarised): 10 to 17 min each on 16 vCPUs (Intel Xeon).", "PBEsol+U single point, 2 runs (28 atoms, 8 k-points, spin-polarised): 15 to 19 s each on 4 vCPUs (Intel Xeon).", "PBEsol+U search for the lowest filling of the orbitals (28 atoms, 8 k-points, spin-polarised, light settings): 23 s on 4 vCPUs (Intel Xeon).", "r²SCAN single point with independent-particle optics, 2 runs (28 atoms, 108 k-points, spin-polarised): 47 s (1 k-point for the optics, 88 empty bands) and 17 min (130 empty bands, k·p interpolation between the k-points) on 16 vCPUs (Intel Xeon).", "Together these used 12 vCPU-hours."]}}